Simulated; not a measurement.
{"formula": "Ba2GdInSe5", "space_group": "Cmc2_1", "property": "relaxed structure and ground state", "method": {"name": "vdW-DF2", "program": "VASP 6.6.1", "in_general": "The crystal is relaxed with density functional theory in VASP, a plane-wave PAW code, using vdW-DF2, a nonlocal van der Waals functional, with spin. DFT starts from a learned potential's guess (PET-MAD or PET-OMat) where that lies near the starting structure, and from the starting structure too where the guess goes far. A few collinear magnetic orders are tried wherever a moment survives, and the relaxation keeps the starting symmetry unless such an order lowers it. All this is at 0 K, for perfectly ordered crystals, without zero-point energy, spin–orbit coupling or a Hubbard U. VASP gives the energies, forces and stresses, and our own optimiser moves the atoms and the cell, with the stress corrected for the finite cutoff."}, "caution": "Some of these results are doubtful; see the notes after them.", "structure": {"cell": {"a": 4.427, "b": 19.655, "c": 13.777}, "sites": [["Ba", "4a", 0, 0.117, 0], ["Ba", "4a", 0, 0.1327, 0.3654], ["Gd", "4a", 0, 0.2102, 0.6613], ["In", "4a", 0, 0.4487, 0.244], ["Se", "4a", 0, 0.0493, 0.629], ["Se", "4a", 0, 0.2903, 0.02], ["Se", "4a", 0, 0.314, 0.3112], ["Se", "4a", 0, 0.3547, 0.6794], ["Se", "4a", 0, 0.4944, 0.915]], "relaxed_in": "vdW-DF2", "starting_structure": "a measured one from the Crystallography Open Database", "before_relaxation": {"space_group": "Cmc2_1", "cell": {"a": 4.269, "b": 18.79, "c": 13.269}, "sites": [["Ba", "4a", 0, 0.1166, 0], ["Ba", "4a", 0, 0.1319, 0.3678], ["Gd", "4a", 0, 0.2109, 0.664], ["In", "4a", 0, 0.4485, 0.2447], ["Se", "4a", 0, 0.0491, 0.6321], ["Se", "4a", 0, 0.2909, 0.0217], ["Se", "4a", 0, 0.3138, 0.314], ["Se", "4a", 0, 0.3581, 0.6814], ["Se", "4a", 0, 0.495, 0.9157]]}}, "values": {"volume_Å3_per_atom": 33.29, "density_g_per_cm3": 5.22, "formation_energy_eV_per_atom": -1.723, "band_gap_eV": 0.82, "least_direct_gap_eV": 0.82, "magnetic_order": "antiferromagnetic", "net_spin_moment_μB_per_formula_unit": 0.0, "largest_atomic_spin_moment_μB": 6.88}, "measured": ["Measured at 153 K: a = 4.269 Å, b = 18.790 Å and c = 13.269 Å (Yin et al., Inorganic Chemistry, 2012; COD 4329521). The relaxed volume is 12.6% larger. In the measured cell, the relaxed fractional coordinates put every atom within 0.07 Å of its measured place."], "notes_on_the_results": {"notes": ["Relaxed Ba₂GdInSe₅: space group Cmc2_1, 18 atoms in the primitive cell, 33.29 Å³ per atom, 5.22 g/cm³", "Neighbours: Ba1 and Ba2 have 8 Se at 3.36 to 3.98 Å. Gd has 6 Se at 2.85 to 3.19 Å [GdSe₆ octahedron, uneven bonds, angles 84 to 97°]. In has 4 Se (1 at 2.61, 2 at 2.72 and 1 at 2.80 Å) [InSe₄, with angles of 96, 102, 109 and 121°]. Se1 has 2 In at 2.72 Å (109° apart), 1 Gd at 3.19 Å and 2 Ba at 3.72 and 3.98 Å. Se2 has 2 Gd at 2.95 Å (97° apart) and 3 Ba at 3.42 Å. Se3 has 1 In at 2.80 Å, 2 Gd at 3.06 Å and 3 Ba (1 at 3.64 and 2 at 3.67 Å). Se4 has 1 Gd at 2.85 Å and 4 Ba (2 at 3.36 and 2 at 3.40 Å). Se5 has 1 In at 2.61 Å and 4 Ba (2 at 3.41 and 2 at 3.48 Å). The shortest Gd–In distance is 3.99 Å.", "Formation energy: −1.723 eV per atom, from bcc Ba (space group Im-3m), hcp Gd (space group P6_3/mmc, antiferromagnetic in vdW-DF2, unlike the real metal), tetragonal In (space group I4/mmm) and trigonal Se (space group P3_121).", "Magnetism: undecided, since the lowest states are too close to rank with confidence. One has a net moment of 7.0 μB per formula unit, and the results here are for another, which is antiferromagnetic, with no net moment. Spins are parallel out to 4.43 Å, and opposed in all of the Gd–Gd pairs at 7.40 Å and in none at 8.85 Å. The spins form alternating (001) layers, 6.9 Å apart. The moments within atomic spheres, whose radii are about 0.4 of each atom's shortest bond and so grow with it, are Gd ±6.88 μB.", "No state is clearly lower than this one, of those found from seven collinear starts. On the structure relaxed from parallel spins, rougher runs with fewer k-points give the states these energies in meV per Gd, by the share of Gd–Gd pairs that are opposed: all at 4.43 Å, half at 7.40 Å and half at 10.07 Å, −2.3; none at 4.43 Å, half at 7.40 Å and all at 10.07 Å, −0.6; none at 4.43 Å, all at 7.40 Å and all at 10.07 Å, −0.5; none at 4.43 Å, none at 7.40 Å and all at 10.07 Å, −0.4; this order (none at 4.43 Å, all at 7.40 Å and none at 10.07 Å), −0.2; parallel, 0. With the full k-points, and relaxed only where that promised a gain, this state lies 0.2 meV per Gd below parallel spins. Relaxing this order promised next to no gain, so its structure is the one to which the parallel start relaxed. The order that is lowest in the list has no final run to set against this one, so the pattern of the opposed spins is in doubt. The list leaves out further states, from −0.2 up.", "Band gap (vdW-DF2): 0.82 eV, direct, at Γ."], "on_the_method": {"caveats": ["Relaxing this order promised next to no gain, so its structure is the one to which the parallel start relaxed. The order that is lowest in the list has no final run to set against this one, so the pattern of the opposed spins is in doubt."]}}, "run_times": {"this_calculation": ["VASP, vdW-DF2 single point, 14 runs (spin-polarised): from 2.0 min (18 atoms, 10 k-points, light settings) to 46 min (36 atoms, 20 k-points) on 32 vCPUs, summing to 2.9 h.", "The learned potential PET-OMat, finite-difference Hessian to precondition DFT's relaxation, 2 runs: 11 s (18 atoms) and 12 s (36 atoms) on 4 vCPUs (AMD EPYC).", "VASP, vdW-DF2 relaxation, 2 runs (spin-polarised): 19 min (18 atoms, 20 k-points, 4 steps) and 1.9 h (36 atoms, 12 k-points, 3 steps) on 32 vCPUs (AMD EPYC).", "VASP, vdW-DF2 single point with band energies (18 atoms, 40 k-points, bands at 82 k-points, spin-polarised): 32 min on 32 vCPUs (AMD EPYC).", "Together these used 180 vCPU-hours."]}}